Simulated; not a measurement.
{"formula": "Sc4O", "space_group": "Cmce", "property": "vacancy", "of": {"defect": "O vacancy", "charge": 0}, "method": {"name": "r²SCAN supercell, relaxed in a fixed cell", "program": "dft", "known_error": "In 25 pure metals the vacancy's energy was 0.3 eV from the measured one on average and up to 1.1 eV off, and O's in twelve oxides 0.8 eV and up to 1.9; no alloy or metallic compound was checked, and of magnetic compounds only two oxides, whose O vacancies were 0.3 and 0.9 eV too high."}, "notes": ["It is in a ferromagnetic supercell of 60 atoms that repeats every 10.6 Å.", "In the compound the chemical potential of O is at most its element's, and wherever it is lower, the vacancy costs less by as much.", "The remaining notes are on the crystal's structure and ground state.", "r²SCAN can give a metal moments that are too large, or that the real one lacks, and can choose the wrong order."], "caution": "The crystal's structure or ground state is in some doubt; see the notes after the results.", "values": {"formation_energy_with_its_atom_put_in_its_element_eV": 6.38, "the_same_with_no_atom_moved_eV": 6.5, "element_as": "O₂ molecules", "change_of_net_moment_muB": 0.0}, "structure": {"cell": {"a": 6.4, "b": 11.4, "c": 5.305}, "sites": [["Sc", "8e", 0.25, 0.0706, 0.25], ["Sc", "8f", 0, 0.1681, 0.7818], ["O", "4a", 0, 0, 0]], "relaxed_in": "r²SCAN", "starting_structure": "a calculated one from the Alexandria database"}, "ground_state": {"method": "r²SCAN", "program": "dft", "energy_above_hull_meV_per_atom": 20, "magnetic_order": "ferromagnetic", "kind_of_order_is_decided_in_this_method": false}, "notes_on_the_results": {"notes": ["Relaxing moves the nearest atoms: 6 Sc by 0.06 Å outwards on average.", "A learned potential (PET-OMat) gave DFT its first guess, and found no other low minimum by pushing the atoms around this vacancy.", "The remaining notes are on the crystal's structure and ground state.", "The magnetic order is undecided, since the lowest states are too close to rank with confidence."]}, "run_times": {"this_property": ["The learned potential PET-OMat, relaxations of a supercell with a vacancy (59 atoms, 1 defect position): 29 s on 16 vCPUs (Intel Xeon).", "r²SCAN relaxation in a fixed cell, 2 runs (16 k-points, spin-polarised): 97 s (59 atoms, 6 steps) and 99 s (60 atoms, 4 steps) on 16 vCPUs (Intel Xeon).", "r²SCAN single point, 3 runs (spin-polarised): from 53 s (59 atoms, 16 k-points) to 7.2 min (59 atoms, 120 k-points) on 16 vCPUs (Intel Xeon), summing to 9.8 min.", "r²SCAN single point (10 atoms, 96 k-points, spin-polarised): 37 s on 4 vCPUs (Intel Xeon).", "Together these used 3.7 vCPU-hours.", "Its runs, timed or not, include those on the perfect crystal, but not any shared ones behind its element's energy."]}}